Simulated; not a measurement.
{"formula": "Mg6MnPt5", "space_group": "Immm", "property": "Bader charges", "method": {"name": "r²SCAN, with Bader's analysis of the density", "program": "our DFT code", "known_error": "In our tests on over 100 crystals, our DFT code's and VASP's mean charges of an element differed by 0.01 e in the median, and by about 0.3 e at most, in perchlorates, where our DFT code's match a calculation with all the electrons."}, "notes": ["Sites are numbered by element in the order of the structure's list, and are given only where an element's atoms differ by 0.05 e or more.", "A Bader charge is not an oxidation state: in a salt it's usually smaller, and in an alloy it also counts how the atoms share the space.", "Our own script averages the atoms' charges, and gives any maximum of the density on a bond between two like atoms of a non-metal or metalloid to those atoms.", "Electrons between the atoms, as in an electride, count as an atom's unless the density has a maximum there.", "The values leave out spin–orbit coupling.", "The remaining notes are on the crystal's structure and ground state.", "r²SCAN can give a metal moments that are too large, or that the real one lacks, and can choose the wrong order."], "structure": {"cell": {"a": 4.203, "b": 7.172, "c": 12.577}, "sites": [["Mg", "4g", 0, 0.2712, 0], ["Mg", "8l", 0, 0.2375, 0.329], ["Mn", "2b", 0, 0.5, 0.5], ["Pt", "2c", 0.5, 0.5, 0], ["Pt", "4i", 0, 0, 0.1526], ["Pt", "4j", 0.5, 0, 0.3258]], "relaxed_in": "r²SCAN", "starting_structure": "a calculated one from the Alexandria database"}, "values": {"mean_charges_e": {"Mg": 1.6, "Mn": 0.2, "Pt": -1.96}, "charges_of_unlike_sites_e": {"Pt1": -2.12, "Pt2": -2.06, "Pt3": -1.79}, "mean_basin_volumes_Å3": {"Mg": 5.3, "Mn": 16.8, "Pt": 28.2}}, "ground_state": {"method": "r²SCAN", "program": "our DFT code", "energy_above_hull_meV_per_atom": 33, "magnetic_order": "ferromagnetic"}, "run_times": {"this_property": ["Our DFT code, r²SCAN single point with Bader charges (12 atoms, 480 k-points, spin-polarised): 35 s on 16 vCPUs (AMD EPYC)."]}}